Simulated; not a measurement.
{"formula": "Ag2Cu(NO3)4", "space_group": "P-1", "property": "relaxed structure and formation energy", "method": {"name": "r²SCAN", "program": "dft", "known_error": "On oxides and halides in our tests, it missed measured formation enthalpies by 0.07 eV per atom and volumes by 1% on average. Its competing phases and elements may have used any of our builds. Put on one zero, their energies agreed within 0.13 meV per atom in nine of ten, but about one magnetic run in fifty ended in another state."}, "notes": ["A learned potential took the relaxation's first steps, and DFT finished it. No distortion of lower symmetry was looked for, except any that an order of spins or orbitals brings, so the crystal may be unstable against one.", "The hull is built from a list of measured and predicted phases of these elements, in the same method. Most of those were relaxed by a learned potential and then loosely by DFT, which in a few left the potential's cell as it was.", "In our tests the cohesive energies of 22 transition metals missed by 0.4 eV per atom on average, and a compound carries its elements' errors in proportion.", "A label such as Ag1 counts that element's sites, in the structure's order.", "The formation energy is relative to fcc Ag, fcc Cu, N₂ molecules and O₂ molecules.", "Our list of phases has no other structure of this formula, so none was compared.", "r²SCAN binds monovalent Cu in oxides too weakly against divalent Cu and the metal, by about 0.1 eV for each Cu atom in our test against measurement. So it makes Cu₂O unstable against CuO and Cu, though the real one is stable.", "r²SCAN can choose the wrong magnetic order, or give one to a crystal that really has none."], "caution": "Some of these results are doubtful; see the notes after them.", "structure": {"cell": {"a": 7.549, "b": 8.035, "c": 8.623, "alpha": 66.06, "beta": 87.53, "gamma": 86.49}, "sites": [["Ag", "2i", 0.0552, 0.7965, 0.5321], ["Ag", "2i", 0.4263, 0.291, -0.0137], ["Cu", "1a", 0, 0, 0], ["Cu", "1h", 0.5, 0.5, 0.5], ["N", "2i", 0.0915, 0.3436, 0.778], ["N", "2i", 0.2253, 0.8489, 0.8369], ["N", "2i", 0.2946, 0.4026, 0.2978], ["N", "2i", 0.3975, 0.8664, 0.3085], ["O", "2i", 0.0344, 0.6789, 0.2959], ["O", "2i", 0.0967, 0.9168, 0.7406], ["O", "2i", 0.1393, 0.215, 0.9223], ["O", "2i", 0.1787, 0.4814, 0.7257], ["O", "2i", 0.2183, 0.8588, 0.9814], ["O", "2i", 0.2297, 0.4057, 0.1686], ["O", "2i", 0.2382, 0.311, 0.4436], ["O", "2i", 0.2933, 1.0008, 0.2657], ["O", "2i", 0.3582, 0.728, 0.448], ["O", "2i", 0.3559, 0.7733, 0.7987], ["O", "2i", 0.4294, 0.5005, 0.2831], ["O", "2i", 0.466, 0.1431, 0.7715]], "relaxed_in": "r²SCAN", "before_relaxation": {"source": "a calculated one from the Materials Project", "space_group": "P-1", "cell": {"a": 7.736, "b": 8.367, "c": 8.751, "alpha": 65.55, "beta": 86.82, "gamma": 86.01}, "sites": [["Ag", "2i", 0.0442, 0.7787, 0.5383], ["Ag", "2i", 0.4307, 0.2684, 0.0013], ["Cu", "1a", 0, 0, 0], ["Cu", "1h", 0.5, 0.5, 0.5], ["N", "2i", 0.0914, 0.3424, 0.7911], ["N", "2i", 0.221, 0.8583, 0.8222], ["N", "2i", 0.3021, 0.41, 0.2947], ["N", "2i", 0.3943, 0.8622, 0.3163], ["O", "2i", 0.0301, 0.6769, 0.2859], ["O", "2i", 0.091, 0.9191, 0.7302], ["O", "2i", 0.1408, 0.2107, 0.9314], ["O", "2i", 0.1728, 0.4791, 0.7459], ["O", "2i", 0.2164, 0.8678, 0.9668], ["O", "2i", 0.2402, 0.4096, 0.1668], ["O", "2i", 0.2432, 0.3245, 0.4416], ["O", "2i", 0.2945, 0.9959, 0.28], ["O", "2i", 0.3499, 0.7208, 0.4485], ["O", "2i", 0.3525, 0.7887, 0.7813], ["O", "2i", 0.4358, 0.5039, 0.2789], ["O", "2i", 0.4694, 0.1436, 0.7647]]}}, "values": {"formation_energy_eV_per_atom": -0.337, "energy_above_hull_meV_per_atom": 0, "cohesive_energy_eV_per_atom": 3.65, "band_gap_eV": 1.31, "gap_is_direct": false, "least_direct_gap_eV": 1.52, "density_g_per_cm3": 3.67, "volume_Å3_per_atom": 12.56, "magnetic_order": "ferromagnetic", "kind_of_order_is_decided_in_this_method": false, "net_moment_μB_per_formula_unit": 1.0, "dimensions_of_bonding": 3, "is_polar": false, "nearest_neighbours_Å": {"N–O": 1.23, "Cu–O": 1.94, "Ag–O": 2.4}, "neighbours": {"Ag1": "7 O at 2.40 to 2.85 Å and 1 Ag at 3.15 Å [2 more O at 3.24 Å]", "Ag2": "8 O at 2.41 to 2.85 Å [1 more O at 3.33 Å]", "Cu1": "6 O (2 at 1.94, 2 at 1.98 and 2 at 2.65 Å) [CuO₄ square; 2 more O at 2.80 Å]", "Cu2": "6 O (2 at 1.96, 2 at 1.97 and 2 at 2.74 Å) [CuO₄ square; 2 more O at 2.89 Å]", "N1, N2, N3 and N4": "3 O at 1.23 to 1.30 Å", "O1, O6, O10 and O12": "1 N at 1.23 Å and 1 Ag at 2.41 to 2.58 Å (N–O–Ag 108 to 133°)", "O2": "1 N at 1.25 Å, 2 Ag at 2.40 and 2.77 Å and 1 Cu at 2.65 Å", "O3, O9 and O11": "1 N at 1.29 to 1.30 Å, 1 Cu at 1.94 to 1.97 Å (N–O–Cu 113 to 117°) and 1 Ag at 2.43 to 2.50 Å", "O4 and O8": "1 N at 1.23 Å and 2 Ag at 2.55 to 2.85 Å", "O5": "1 N at 1.28 Å, 1 Cu at 1.98 Å (N–O–Cu 110°) and 1 Ag at 2.85 Å", "O7": "1 N at 1.24 Å, 1 Ag at 2.40 Å (N–O–Ag 117°) and 1 Cu at 2.74 Å"}, "shortest_distances_of_other_pairs_Å": {"Cu–N": 2.7, "Ag–N": 3.02, "Ag–Cu": 3.86}, "lowest_mixture_of_other_formulas": [{"formula": "AgNO3", "space_group": "Pbca", "share_of_atoms": 0.526, "formation_energy_eV_per_atom": -0.3, "structure_is_from": "the Materials Project"}, {"formula": "Cu(NO3)2", "space_group": "Pmn2_1", "share_of_atoms": 0.474, "formation_energy_eV_per_atom": -0.371, "structure_is_from": "the Materials Project"}], "energy_above_that_mixture_meV_per_atom": -4}, "notes_on_the_results": {"notes": ["Another state ties with parallel spins, which are shown by convention.", "The lowest orders that were compared lie within 1 meV per magnetic atom of each other, so in this method the crystal would order only below about 10 K, if at all, unless other pairs of spins couple more strongly.", "Through its 7 O, Ag1 shares edges with 1 Ag and 1 N, and corners with 2 Ag, 4 Cu and 5 N. Through its 8 O, Ag2 shares edges with 2 N, and corners with 2 Ag, 3 Cu and 4 N. Through its 6 O, Cu1 shares edges with 2 N, and corners with 8 Ag and 2 N. Through its 6 O, Cu2 shares edges with 2 N, and corners with 6 Ag and 2 N. Through their 3 O, N1 and N4 each share an edge with 1 Ag, and corners with 2 Ag and 1 Cu. Through its 3 O, N2 shares edges with 1 Ag and 1 Cu, and corners with 2 Ag. Through its 3 O, N3 shares an edge with 1 Cu, and corners with 3 Ag.", "The relaxed crystal is itself among the listed phases, one from the Materials Project, and the Materials Project or the COD lists a sample in its space group.", "The magnetic order is undecided, since the lowest states are too close to rank with confidence.", "The gap depends on the order: in r²SCAN and on the same k-points, another state, with opposed spins and no net moment, has a gap that is 0.10 eV wider.", "The band gap runs from the top of the valence bands at a point near k = (0.03, −0.28, 0.23) in the majority spin to the bottom of the conduction bands at a point near k = (0.35, 0.54, 0.45) in the other. The least direct gap within one spin lies at the zone-boundary point k = (0.5, 0.5, 0). Here k is in the reciprocal axes of the conventional cell.", "Without a U, the gap in r²SCAN of a compound with moments on an open d shell can be several times too narrow."]}, "run_times": {"relaxation_and_ground_state": ["The learned potential PET-MAD, first guess at the structure, which DFT may not use (38 atoms): 23 s on 4 vCPUs (AMD EPYC).", "r²SCAN single point, 18 runs: from 9 s (38 atoms, 3×3×3 k-mesh, light settings) to 55 s (76 atoms, 48 k-points, spin-polarised) on 16 vCPUs (AMD EPYC), summing to 7.8 min.", "r²SCAN relaxation (38 atoms, 3×3×3 k-mesh, spin-polarised, 9 steps): 42 s on 16 vCPUs (AMD EPYC).", "r²SCAN single point with band energies, 3 runs (38 atoms, 96 k-points, spin-polarised): from 47 s (bands at 15 k-points) to 75 s (bands at 109 k-points) on 16 vCPUs (AMD EPYC), summing to 2.9 min.", "Together these used 3.1 vCPU-hours."]}}